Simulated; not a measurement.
{"formula": "LaGaO3", "space_group": "R-3c", "property": "a calculation that gave no result", "of": {"calculation": "a search for hops in a learned potential", "settings": {"ion": "O", "by": "interstitial"}}, "method": {"name": "a search for hops in a learned potential, for the crystal as relaxed in r²SCAN", "program": "UPET 0.3.1, and the DFT code"}, "notes": ["The remaining notes are on the crystal's structure and ground state.", "The gap in r²SCAN is typically 20 to 30% too narrow, by our tests."], "caution": "Some of these results are doubtful; see the notes after them.", "structure": {"cell": {"a": 5.531, "c": 13.351}, "sites": [["La", "6a", 0, 0, 0.25], ["Ga", "6b", 0, 0, 0], ["O", "18e", 0.4389, 0, 0.25]], "relaxed_in": "r²SCAN", "starting_structure": "a calculated one from the Materials Project"}, "ground_state": {"method": "r²SCAN", "program": "dft", "energy_above_hull_meV_per_atom": 0, "magnetic_order": "none"}, "notes_on_the_results": {"notes": ["No barrier is given for interstitial O, since the search in the learned potential failed to reach the saddle of a hop that may decide the barrier, and a second search, in PET-OMat, gave no sound path either. So DFT had no sound path to calculate. The search ran in the learned potential PET-MAD, in a supercell of 80 atoms that repeats every 11.0 Å, with the crystal's lattice held. The interstitial and its saddles were then relaxed again in a cell of 320 atoms (15.6 Å), whose energies are given. The potential has no notion of charge. In PET-MAD the perfect supercell is slightly unstable: relaxed from small random shifts, its atoms end up to 0.36 Å from their sites, and its energy falls by 0.7 meV per atom, or 0.06 eV in all. The hops are those of the distorted supercell, with one of each kind standing for the rest. The interstitial can rest in several forms. Form A is at (0.11, 0.60, 0.26), with 1 Ga at 1.88 Å and 1 O at 1.44 Å. Form B, which is 0.19 eV higher, is at (0.02, 0.38, 0.20), with 1 Ga at 1.92 Å and 1 O at 1.44 Å. Form C, which is 0.27 eV higher, is at (0.09, 0.34, 0.02), with 1 Ga at 1.90 Å and 1 O at 1.45 Å. Energies are counted from the interstitial's lowest form. The interstitial's lowest hops are one from form A to form A, in which 2 atoms move together, by 0.81 and 0.81 Å, with its saddle at 0.20 eV; one from form B to form B, in which 2 atoms move together, by 0.79 and 0.79 Å, at 0.36 eV; one from form A to form B, in which 2 atoms move together, by 0.81 and 0.79 Å, at 0.37 eV; one from form A to form B, in which 2 atoms move together, by 2.59 and 0.79 Å, at 0.65 eV; one from form B to form C, in which 2 atoms move together, by 1.12 and 0.79 Å, at 0.71 eV in the smaller cell. A saddle that is given only for the smaller cell couldn't be followed into the larger. Of 31 candidate hops, 15 were followed to a saddle. As the potential relaxes them, without DFT, the hops that it followed to a saddle cross the crystal in the ab plane at 0.65 eV, which is at best an upper limit. That figure doesn't count as a value. Halfway along, and roughly relaxed by the potential in the smaller cell, 3 hops whose saddles weren't reached lie at 0.24 eV (though its saddle is probably over 0.30), 0.38 eV and 0.38 eV. The search broke down there, so that is no result. Every barrier, place, length and energy here, but the perfect crystal's, comes from structures that the learned potential relaxed and DFT didn't. Fixed settings of the search for hops, unless a run says otherwise: BFGS relaxes the defect's forms to 0.015 eV/Å or for 150 steps, whichever comes first. A band starts with 5 to 9 images between its ends, and has springs of 1 eV/Å² and the improved tangent. FIRE moves it to 0.3 eV/Å or for 25 steps, and then, with its top image climbing and looser limits for the others, to 0.04 eV/Å or for 80 steps. A band that passes a resting place is split there. A top image that hasn't settled is then moved on its own, by BFGS. A hop is given up if its ends relax to other places, if over 0.12 eV/Å is left on its top image, or if an atom jumps over 2.2 Å between images. In a larger cell BFGS relaxes each form and saddle to 0.01 eV/Å or for 110 steps, with a saddle kept from moving along its band. Any band still running 120 minutes into the search is stopped, and so is any relaxation at 180 minutes. Within one search, any second potential only recalculates the energies, with no atom moved, and its figures aren't given here.", "In hindsight, the atoms don't move in step in the hop whose moves are 2.59 and 0.79 Å, though they're said to move together. At the top of its path, at least one of them has under a third of the fastest one's pace, for the length of its move."]}, "run_times": {"this_calculation": ["The learned potential PET-MAD, relaxations and nudged elastic bands for an interstitial's hops (81 atoms, at least 15 paths, minima and saddles relaxed again with 321 atoms): 93 min on 16 vCPUs (AMD EPYC).", "The learned potential PET-OMat, relaxations and nudged elastic bands for an interstitial's hops (81 atoms, at least 5 paths, minima and saddles relaxed again with 321 atoms): 52 min on 16 vCPUs (AMD EPYC).", "Together these used 39 vCPU-hours."]}}